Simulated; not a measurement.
{"material": "amorphous Si₆₅La₁₈Ti₁₁Zr₆ oxide", "nominal_atomic_percent": {"La": 6.19, "O": 65.64, "Si": 22.34, "Ti": 3.78, "Zr": 2.06}, "how_its_cells_were_made": "The learned potential PET-MAD-S 1.6 cooled 6 melts of about 98 atoms (starting temperature 3800 to 4400 K) at 83 to 96 K/ps, with its pressure corrected to DFT's, to 45% of their starting temperature, and then to 300 K in a few ps. VASP, in r²SCAN+rVV10 without spin, then relaxed each glass's atoms and volume at 0 K. Springs kept the hot anions from pairing. So fast a quench leaves more disorder than a real glass has, and the composition may really crystallise or unmix.", "cell": "Number 2 of 6. One cell's values scatter about the glass's.", "atoms_in_the_cell": {"La": 6, "O": 65, "Si": 22, "Ti": 4, "Zr": 2}, "structure": {"method": "A learned potential's quench, last relaxed in r²SCAN+rVV10 by our DFT code.", "cubic_cell_side_angstrom": 11.28, "positions_angstrom": {"La": [[8.71, 1.76, 5.96], [10.82, 6.79, 4.27], [7.62, 6.08, 6.72], [0.05, 4.33, 9.74], [8.55, 6.11, 0.63], [3.35, 7.32, 5.32]], "O": [[3.03, 8.89, 10.3], [4.9, 3.36, 3.38], [10.21, 8.9, 4.0], [0.29, 0.65, 7.93], [7.95, 6.87, 9.7], [1.14, 0.84, 1.67], [8.54, 1.62, 0.9], [2.01, 7.46, 3.41], [0.3, 3.44, 1.0], [3.43, 4.87, 8.09], [7.42, 10.44, 1.26], [2.37, 3.5, 10.11], [4.18, 6.85, 1.89], [6.26, 4.66, 5.1], [8.72, 9.1, 8.46], [10.77, 2.44, 6.18], [2.77, 0.1, 11.07], [5.77, 1.41, 2.04], [2.79, 9.14, 1.56], [9.62, 10.08, 6.33], [8.73, 11.23, 4.26], [4.2, 9.53, 8.05], [0.23, 1.81, 10.26], [5.19, 6.57, 6.84], [1.09, 7.1, 5.96], [4.35, 2.94, 5.88], [4.55, 7.02, 9.29], [6.18, 10.66, 3.72], [6.4, 2.33, 7.34], [7.77, 8.82, 4.84], [5.45, 9.25, 5.86], [1.49, 3.07, 7.75], [9.26, 1.3, 9.08], [0.63, 11.06, 3.89], [9.12, 8.74, 11.13], [1.91, 1.29, 5.91], [9.25, 3.74, 10.91], [7.74, 2.55, 3.98], [1.76, 6.67, 0.94], [8.76, 5.23, 4.77], [0.02, 8.6, 7.92], [6.51, 7.97, 1.18], [9.48, 7.43, 6.49], [10.64, 10.62, 10.16], [0.43, 5.92, 8.24], [3.62, 5.22, 4.76], [8.29, 3.94, 7.75], [0.34, 8.67, 0.31], [8.97, 4.33, 2.25], [6.83, 2.78, 9.86], [10.24, 1.63, 2.82], [2.47, 7.67, 7.95], [3.46, 2.55, 1.37], [4.91, 10.06, 0.51], [6.79, 9.27, 10.21], [10.74, 6.23, 10.86], [10.46, 6.89, 1.94], [4.85, 0.41, 6.66], [3.96, 2.26, 8.36], [3.04, 10.06, 5.6], [5.58, 7.97, 3.71], [6.7, 5.8, 2.5], [10.31, 10.56, 1.58], [3.52, 1.02, 3.55], [5.99, 4.82, 8.52]], "Si": [[4.74, 5.83, 8.19], [4.34, 10.18, 6.59], [4.74, 4.11, 4.8], [3.58, 8.3, 8.94], [0.77, 1.86, 6.91], [8.14, 8.45, 9.81], [4.83, 1.97, 7.03], [0.21, 7.1, 0.7], [9.82, 8.78, 7.31], [9.15, 9.75, 4.78], [11.18, 0.33, 2.52], [2.69, 7.55, 1.96], [6.4, 9.49, 0.49], [3.32, 9.94, 0.23], [2.86, 3.44, 8.59], [5.72, 7.08, 2.32], [4.39, 2.05, 2.57], [10.41, 9.71, 0.2], [6.26, 9.27, 4.45], [6.9, 3.49, 8.41], [10.78, 0.72, 9.35], [0.91, 7.26, 7.56]], "Ti": [[9.97, 2.98, 1.53], [7.62, 4.39, 3.71], [8.41, 2.21, 10.5], [2.28, 0.18, 4.55]], "Zr": [[1.97, 1.9, 0.28], [7.45, 0.62, 2.62]]}}, "density": {"method": "The volume that VASP's r²SCAN+rVV10 gave after the learned potential's quench.", "known_error": "It was 4% from the measured density (root mean square) in 45 oxide glasses and dense films.", "g_per_cm3": 3.31}, "thermal_conductivity": {"method": "Calculated by the harmonic theory of Allen and Feldman, in r²SCAN+rVV10 without spin, by our plane-wave PAW DFT code. That relaxed the cell's atoms again at its volume, to 0.003 eV/Å, and found its force constants by perturbation theory, at 500 eV and Γ. They were interpolated to 4×4×4 wavevectors, with the long-ranged forces of the Born charges. A mode's diffusivity sums its couplings to the others by the heat flux, and we gave that sum's delta function a Gaussian's standard deviation of 1.3 meV, which is four spacings of the lower half of the modes. The modes have Bose–Einstein statistics, and the structure is frozen at every temperature. Anharmonicity, the long free paths of sound waves, any electrons' heat and a film's interfaces are left out.", "known_error": "It usually reads low, and it failed its check on films. For about 55 bulk oxide glasses at room temperature, it gave a median 0.8 of the measured value, and 0.65 to 1.1 for eight in ten. About a quarter of those were measured as diffusivities, which we multiplied by our own heat capacities. For 19 oxide and nitride films the median was 0.8 too, but that range was 0.5 to 1.6, and it predicted the changes between one laboratory's films no better than assuming none. In–Zn and In–Ga–Zn oxides read 0.45 to 0.75, and no oxide of Hf or Zr could be checked. Other temperatures are nearly unchecked, and the cold values can be much lower still, as Si₃N₄'s was at 100 K.", "cautions": ["Some of these results are doubtful; see the notes after them."], "at_300_k_w_per_m_k": 0.69, "along_x_y_and_z_at_300_k_w_per_m_k": [0.715, 0.652, 0.703], "by_temperature_w_per_m_k": {"100 K": 0.37, "150 K": 0.494, "200 K": 0.58, "250 K": 0.643, "300 K": 0.69, "400 K": 0.755, "500 K": 0.796, "600 K": 0.822}, "notes_on_the_results": {"cautions": ["In this cell, some interpolated modes away from Γ are imaginary, and are left out."]}}, "dielectric_response": {"method": "Perturbation theory in r²SCAN+rVV10 by our DFT code, on a shifted 2×2×2 mesh, with the ions' part from the harmonic modes at Γ. One soft mode can dominate that part in a cell.", "known_error": "These weren't themselves checked against measurements. In 356 oxide cells both constants were a median 2% above those of a method in VASP, whose static constant erred by about 25% against measured oxides. That one was 1.6 to 1.8 times too high for five of nine films with much La or Zr, and only 0.4 to 0.6 of the four highest measured constants, those of Nb₂O₅, SrTa₂O₆, LaLuO₃ and a bismuth borate.", "electronic_dielectric_constant": 2.83, "static_dielectric_constant": 9.18, "mean_born_charges_e": {"La": 3.9, "O": -1.89, "Si": 3.4, "Ti": 3.79, "Zr": 4.9}}, "run_times": ["r²SCAN+rVV10 relaxation, perturbation theory with a field and Allen–Feldman sums in our DFT code (99 atoms): 494 s on 16 vCPUs (AMD EPYC)."]}